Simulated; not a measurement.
{"formula": "TlV5S8", "space_group": "Cm", "property": "a calculation that gave no result", "of": {"calculation": "a search for hops in a learned potential", "settings": {"ion": "S", "by": "interstitial"}}, "method": {"name": "a search for hops in a learned potential, for the crystal as relaxed in r²SCAN", "program": "UPET 0.3.1, and the DFT code"}, "notes": ["The remaining notes are on the crystal's structure and ground state.", "r²SCAN can choose the wrong magnetic order, or give one to a crystal that really has none."], "caution": "The crystal's structure or ground state is in some doubt; see the notes after the results.", "structure": {"cell": {"a": 17.69, "b": 3.495, "c": 8.598, "beta": 105.21}, "sites": [["Tl", "2a", 0, 0, 0], ["V", "2a", 0.1534, 0, 0.4715], ["V", "2a", 0.2067, 0, 0.8414], ["V", "2a", 0.4902, 0, 0.4981], ["V", "2a", 0.7841, 0, 0.1401], ["V", "2a", 0.8462, 0, 0.5097], ["S", "2a", 0.0718, 0, 0.6522], ["S", "2a", 0.2594, 0, 0.3322], ["S", "2a", 0.3327, 0, 0.0032], ["S", "2a", 0.4116, 0, 0.6785], ["S", "2a", 0.5799, 0, 0.3169], ["S", "2a", 0.6586, 0, 0.9797], ["S", "2a", 0.7372, 0, 0.6525], ["S", "2a", 0.9214, 0, 0.3272]], "relaxed_in": "r²SCAN", "starting_structure": "a measured one from the Crystallography Open Database"}, "ground_state": {"method": "r²SCAN", "program": "dft", "energy_above_hull_meV_per_atom": 0, "magnetic_order": "ferrimagnetic"}, "notes_on_the_results": {"notes": ["No barrier is given for interstitial S, since the search in the learned potential failed to reach the saddle of a hop that may decide the barrier. So DFT had no sound path to calculate. The search ran in the learned potential PET-OMat, in a supercell of 56 atoms that repeats every 10.3 Å, with the crystal's lattice held. The interstitial and its saddles were then relaxed again in a cell of 280 atoms (17.9 Å), whose energies are given. The potential has no notion of charge. In PET-OMat the perfect supercell is slightly unstable: relaxed from small random shifts, its atoms end up to 0.23 Å from their sites, and its energy falls by 3.3 meV per atom, or 0.18 eV in all. The hops are those of the distorted supercell, with one of each kind standing for the rest. The interstitial can rest in several forms. Form A is at (0.01, 0.53, 0.20), with 1 V at 2.41 Å, 2 Tl at 2.89 to 2.97 Å and 1 S at 2.03 Å. Form B, which is 0.04 eV higher, is a pair of S atoms 2.07 Å apart that share one S5 site. Form C, which is 0.16 eV higher, is at (0.49, 0.02, 0.79), with 1 V at 2.41 Å, 2 Tl at 2.89 to 2.94 Å and 1 S at 2.04 Å. Form D, which is 0.26 eV higher, is a pair of S atoms 2.02 Å apart that share one S6 site. Form G, which is 0.33 eV higher, is a pair of S atoms 2.05 Å apart that share one S4 site. Form H, which is 0.05 eV higher, is at (0.60, 0.33, 0.25), with 1 V at 2.27 Å, 1 Tl at 2.94 Å, 1 S at 2.01 Å and 1 more S at 2.74 Å. Form I, which is 0.16 eV higher, is a pair of S atoms 1.99 Å apart that share one S4 site. Form J, which is 0.11 eV higher, is at (0.91, 0.21, 0.79), with 1 V at 2.35 Å, 2 Tl at 2.94 to 3.39 Å, 1 S at 2.02 Å and 1 more S at 2.93 Å. Form K, which is 0.20 eV higher, is at (0.91, 0.79, 0.79), with 1 V at 2.34 Å, 1 Tl at 2.93 Å, 1 S at 2.02 Å and 1 more S at 2.88 Å. Form L, which is 0.20 eV higher, is at (0.59, 0.72, 0.20), with 1 V at 2.35 Å, 1 Tl at 2.94 Å, 1 S at 2.02 Å and 1 more S at 2.87 Å. Form M, which is 0.28 eV higher, is at (0.93, 0.45, 0.86), with 2 Tl at 2.82 Å, 1 S at 2.02 Å and 1 more S at 2.69 Å. Form N, which is 0.25 eV higher, is a pair of S atoms 2.11 Å apart that share one S3 site. Form E is 0.14 eV higher, F is 0.39 eV higher, O is 0.39 eV higher and P is 0.53 eV higher. Energies are counted from the interstitial's lowest form. The interstitial's lowest hops are one from form B to form H, in which 2 atoms move together, by 1.36 and 1.04 Å, with its saddle at 0.27 eV in the smaller cell; one from form J to form I, of 0.81 Å, at 0.29 eV (0.50 in the smaller cell); one from form N to form M, in which 2 atoms move together, by 1.17 and 0.76 Å, at 0.34 eV; one from form B to form L, of 0.78 Å, at 0.35 eV; one from form K to form G, in which 2 atoms move together, by 1.12 and 0.83 Å, at 0.37 eV. A saddle that is given only for the smaller cell couldn't be followed into the larger. Of 80 candidate hops, 17 were followed to a saddle. As the potential relaxes them, without DFT, the hops that it followed to a saddle cross the crystal along b at 0.39 eV, which is at best an upper limit. That figure doesn't count as a value. Halfway along, and roughly relaxed by the potential in the smaller cell, 2 hops whose saddles weren't reached lie at 0.35 eV and 0.38 eV. The search broke down there, so that is no result. Their bands had their highest images at 28.67 eV and 0.53 eV when given up, which is no result either. Every barrier, place, length and energy here, but the perfect crystal's, comes from structures that the learned potential relaxed and DFT didn't. Fixed settings of the search for hops, unless a run says otherwise: BFGS relaxes the defect's forms to 0.015 eV/Å or for 150 steps, whichever comes first. Each hop is first relaxed halfway along, in up to 5 of the roomiest ways past the atoms in between. Only hops that may bear on a barrier, and a few more, get a band, by one of those ways. Another way gets one only if its middle lies below that band's top, so a lower way can be missed. A band starts with 5 to 9 images between its ends, and has springs of 1 eV/Å² and the improved tangent. FIRE moves it to 0.3 eV/Å or for 25 steps, and then, with its top image climbing and looser limits for the others, to 0.04 eV/Å or for 80 steps. A band that passes a resting place is split there. A top image that hasn't settled is then moved on its own, by BFGS. A hop is given up if its ends relax to other places, if over 0.12 eV/Å is left on its top image, or if an atom jumps over 2.2 Å between images. In a larger cell BFGS relaxes each form and saddle to 0.01 eV/Å or for 110 steps, with a saddle kept from moving along its unstable mode, or along its band if none is found. It counts as lost there if its fastest atom's distance to one of its 4 nearest neighbours changes by over 0.3 Å. Any band still running 120 minutes into the search is stopped, and so is any relaxation at 180 minutes. Fixed settings of the denser bands in PET-OMat: up to 12 hops that still have no saddle, and may decide the easiest path or the barrier that was asked for, get such bands from two starts, and keep the lower. Those have 7 to 35 images between their ends, whatever number the run has set, and springs of 5 eV/Å². FIRE moves them whole for up to 250 steps, and only then do their top images climb, by BFGS. They are given up 220 minutes into the search, and in this potential the search's other two limits on time are 180 minutes longer than usual. Within one search, any second potential only recalculates the energies, with no atom moved, and its figures aren't given here.", "The remaining notes are on the crystal's structure and ground state.", "Its volume ends 8% larger than in the measured structure from which it began, which is beyond the usual error.", "The crystal's relaxation began in space group C2 with 14 atoms in the primitive cell, and didn't keep that symmetry.", "Calculated moments can open a gap as narrow as this crystal's in one that is really a metal, as r²SCAN's do in TaSe₂, though a real gap may also be wider."]}, "run_times": {"this_calculation": ["The learned potential PET-OMat, relaxations and nudged elastic bands for an interstitial's hops, then single points of the smaller cell in MACE-MPA-0 (57 atoms, at least 17 paths, minima and saddles relaxed again with 281 atoms): 3.8 h on 16 vCPUs (AMD EPYC)."]}}